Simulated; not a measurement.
{"title": "Selective deposition: binding and first reactions of Hhfac [hexafluoroacetylacetone (enol)] on methylated amorphous SiO₂ (a model of SiOCH), with 2.8 Si–CH₃ and 1.4 OH per nm²", "notation": "A star marks what is bound to the surface. hfac is hexafluoroacetylacetonato.", "series": [{"series": "Selective deposition: Hhfac [hexafluoroacetylacetone (enol)] on each surface", "what_changes": "the surface"}, {"series": "Selective deposition: each inhibitor on methylated amorphous SiO₂ (a model of SiOCH), with 2.8 Si–CH₃ and 1.4 OH per nm²", "what_changes": "the inhibitor"}], "method": {"slab": "The slab was cut from a glass that the learned potential PET-MAD-S 1.6 quenched from the melt, and that r²SCAN+rVV10 relaxed to zero stress. Its lower part is held, and the cut bonds there are capped with H or OH. That potential chose which silanols to condense, and CH₃ then took the place of four of the six OH that were left. One OH lies in the open, and the other is sheltered, on a Si that also bears a CH₃. r²SCAN+rVV10 relaxed that, and found none of a learned potential's annealed forms lower. For this record DFT relaxed all but the 34 held atoms of the slab's 109 (Si₂₉C₄H₂₀O₅₆), in a periodic cell of 12.05 by 12.04 Å at 91° (1.45 nm²) that is 32.5 Å high.", "dft": "Plane-wave PAW DFT, with a cutoff of 570 eV (around which the plane waves fade out), the Γ point alone, Gaussian smearing of 0.01 eV and a dipole correction. Each gas is one molecule in a box, at the same cutoff. Structures were converged on r²SCAN+rVV10's own forces, to 0.03 eV/Å unless a doubt says otherwise, by our optimiser, in which a learned potential only chooses the next point. Each energy is then a single point with a search for lower electronic states, magnetic ones included. The values in HSE06-D3(BJ), optB88-vdW, rev-vdW-DF2 and ωB97M-V are such single points on r²SCAN+rVV10's structures, and not those methods' own minima or saddles. The values on a finer k-mesh are single points on the same structures.", "search_for_poses": "Poses of the whole molecule were proposed by the learned potential PET-MAD-S 1.6.0 and another learned potential, from 240 starts and by brief heating. DFT relaxed 6 of the lowest. The bound state is the lowest that stayed whole, of those and of the reactions' own starts, and a lower one may exist.", "search_for_reactions": "The sorts of reaction were chosen by rule, from the molecule's groups and the face's sites. Each was searched with the potential PET-MAD (PET-MAD-S 1.6, learned from r²SCAN without spin), with D3(BJ) added, from many docked starts at a few sites of each kind and from the lowest poses, by climbing from half-made bonds and by driving them. A second search with a learned potential proposed further paths. DFT followed the likeliest paths of the likeliest sorts, going by their tops and by how firmly their products are held. A product is its own path's, and a lower one may lie at another site. A saddle has a negative curvature in DFT, and was followed down on both sides. No barrier was searched for between the gas, the bound state and a path's own start, unless its outcome or doubts say so. A lower path, or another reaction altogether, may exist.", "warnings": "The optimiser's points go through the program's interface for dynamics, which can warn of a trajectory's energy whenever the search jumps to an unrelated structure. A real change of electronic state at a given structure shows against its single point, and is then listed as a doubt.", "states": "All of these are r²SCAN+rVV10's, unless a key names another method. An atom's number is its place in the cell, and a bonded neighbour is any atom within about 1.3 times the sum of the covalent radii, which at a saddle can be a mere contact. Energies count from the surface before the step, with any arriving gas far away. An imaginary wavenumber is from DFT's curvature along a direction that the optimiser's model gave, so its size is a lower limit. A slab's gap and edges are those of the whole thin slab at its k-points, surface states and underside included, so they aren't the material's own. Where a molecule has no bound empty level, its LUMO is a state of its box. The dipole is the whole cell's, and is positive where its positive end is on top. Lists of vibrations hold the other atoms still, and so can give a smaller imaginary one. Positions are those of the molecule and the atoms that hold it, with the vacuum along +z."}, "known_errors": ["This method's transition states missed our check against measurements: r²SCAN+rVV10 put 18 of 19, mostly of small molecules on silicon and metals, lower against the gas than experiments do, and was off by 0.38 eV on average (76% of their mean size, or 3.7 decades in a rate at 250 °C), and rev-vdW-DF2 by 0.30 eV (59%). A second check judged r²SCAN+rVV10's mean errors by pass marks that we fixed beforehand. Its measurements are mostly of small molecules, and its desorptions mostly of weakly bound ones, near 200 K. The 55 free-energy barriers to desorption from metals were 22% off, mostly too high, which passes, but is no better than guessing one value for all (rev-vdW-DF2 was 30% off, mostly too low, and misses). Without Au and Ag r²SCAN+rVV10's error is 32%, which would miss. The 31 on bare oxides and graphite were 18% off, which passes (rev-vdW-DF2 was 29% off, and misses). The 20 prefactors of desorption were 1.5 decades off, mostly too high, which only just passes, but is no better than guessing one value for all. The 16 free-energy barriers to a first reaction on metals were 26% off, mostly too low, which misses (rev-vdW-DF2 was 26% off, mostly too low, and misses). The 14 free-energy barriers to a layer's decomposition on metals were 51% off, mostly too high, which misses, and is no better than guessing one value for all (rev-vdW-DF2 was 50% off, and misses). The worst was four times too high, in a perfect layer that left its fragments no free site, and 3 more layers gave no value. The 10 chances that a precursor reacts at a collision were 4.2 decades off, too high in 8, which misses, and is no better than guessing one value for all (rev-vdW-DF2 was 4.0 decades off, too high in 8, and misses). About half of those references are our estimates from the dose that saturates a face, whereas the calculation is for its best site. The 12 chances that H₂ or CH₄ reacts at a collision with a metal were 1.6 decades off, too high in 12, which passes (rev-vdW-DF2 was 1.0 decades off, too high in 10, and passes). The 43 full layers' densities were 27% off, which misses. On metals the outcome was right for 42 of 43 molecules that react on heating, and 18 of 27 that leave whole, which misses. Another 5 of its slowest cases hadn't ended. No rate was checked for a precursor of Mo, Ru or Hf, on a native oxide, or for any precursor on a layer.", "In r²SCAN+rVV10, 39 bound states moved by 0.02 eV on average (1% of the binding), and by 0.2 eV at most. The tops of 34 fastest reactions moved by 0.11 eV (11% of the barrier): four were lower by 0.1 to 0.5 eV, and three were higher, the worst by 0.8 and 1.2 eV. Once a slower reaction's top fell by 0.5 eV, which made it the fastest. Both searches share their potentials and their rules for sites, so they can miss the same path.", "Outside the rates, energies are electronic ones, extrapolated to no smearing, with no zero-point, thermal or entropy terms and no spin–orbit coupling. They hold for this slab and coverage, and the slab's size wasn't varied for this case.", "The face is one ideal slab, without steps, defects or impurities other than any that its description names, and it carries one such molecule in each cell.", "These are calculated steps on ideal slabs, and no forecast of whether or where a film grows, even where the methods agree. A rule that we built on such steps called 22 of 50 published cases of selective deposition rightly (44%), where always saying “no selectivity” gets 25.", "The SiOCH slab may not be in its lowest form. "], "doubts": ["This is one patch of 1.5 nm² of one glass, whose sites differ from each other and from other patches'. It has strained small rings, and hollows about 5 Å deep. Its methyls are all on top, where a real low-k film also has them inside, and often pores."], "binding": {"value": {"quantity": "adsorption energy, which is negative where it binds. With its sign turned it's the barrier to desorption, if none lies in the way of adsorption", "eV": {"r²SCAN+rVV10": -0.86, "HSE06-D3(BJ)": -0.78, "optB88-vdW": -1.03, "rev-vdW-DF2": -0.74, "ωB97M-V": -0.88, "r²SCAN+rVV10 on a finer k-mesh": -0.86}, "agreement": "The slab's 5 methods with dispersion agree on the sign, and span 0.29 eV, or 34% of r²SCAN+rVV10's value."}, "relaxed_poses_above_the_lowest_in_r²SCAN+rVV10_eV": "0.00, 0.00, 0.12, 0.12, 0.22, 0.27. These are the relaxations' own energies, before any search for a lower magnetic state.", "held_by": "1 hydrogen bond between its O and the face's H", "shortest_distances_Å": {"its O to the face's H": 1.85}, "states": {"the surface alone": {"bonded_neighbours_Å": {"O106": "H107 0.96, Si71 1.62", "H107": "O106 0.96"}, "bader_charges_e": {"O106": -1.43, "H107": 0.61}, "gap_eV": {"r²SCAN+rVV10": 6.29, "HSE06-D3(BJ)": 7.33}, "band_edges_from_the_vacuum_eV": {"r²SCAN+rVV10": {"highest_filled": -7.73, "lowest_empty": -1.43}, "HSE06-D3(BJ)": {"highest_filled": -8.57, "lowest_empty": -1.24}}, "dipole_e_Å": -0.13}, "the free molecule": {"bonded_neighbours_Å": {"O110": "C111 1.23", "F116": "C115 1.34"}, "bader_charges_e": {"O110": -1.15, "F116": -0.67}, "homo_lumo_gap_eV": {"r²SCAN+rVV10": 3.76, "HSE06-D3(BJ)": 4.67}}, "the bound molecule": {"bonded_neighbours_Å": {"O106": "H107 0.97, Si71 1.61", "H107": "O106 0.97", "O110": "C111 1.24", "F116": "C115 1.34"}, "bader_charges_e": {"O106": -1.48, "H107": 0.64, "O110": -1.18, "F116": -0.67, "sum over the atoms from the gas": -0.01}, "gap_eV": {"r²SCAN+rVV10": 3.57, "HSE06-D3(BJ)": 4.49}, "dipole_e_Å": -0.13}}, "vibrations": {"method": "r²SCAN+rVV10, harmonic, with imaginary wavenumbers written as negative", "moving_atoms": "C5H3F6O2", "zero_point_energy_less_the_reactants_eV": 0.04, "wavenumbers_per_cm": [3533, 3244, 3139, 1678, 1635, 1476, 1408, 1311, 1257, 1191, 1182, 1153, 1135, 1127, 1115, 940, 933, 880, 825, 819, 764, 739, 726, 665, 585, 580, 570, 521, 507, 435, 432, 372, 316, 306, 257, 244, 218, 144, 119, 112, 70, 64, 43, 40, 37, 32, 28, 16]}, "positions_Å": "Si71 10.32 0.70 14.52; O106 11.12 0.88 15.90; H107 12.06 0.68 15.94; O110 13.84 0.26 16.25; C111 14.79 1.04 16.41; C112 15.93 0.77 17.20; C113 16.03 -0.45 17.79; O114 15.14 -1.40 17.72; C115 17.23 -0.87 18.62; F116 18.18 0.08 18.61; F117 17.76 -2.00 18.14; F118 16.87 -1.08 19.89; C119 14.75 2.40 15.68; F120 15.71 2.47 14.76; F121 13.57 2.59 15.09; F122 14.95 3.41 16.56; H123 16.74 1.48 17.28; H124 14.41 -1.07 17.12"}, "reactions": [{"sort": "condensation of its O–H with the face's O–H group", "equation": "OH* + Hhfac → hfac* + H₂O", "reacting_bonds": {"where_the_path's_search_began": "in place of an OH bonded to one Si, with the acid's other O binding", "bonds_to_form": ["H124–O106", "Si71–O110"], "bonds_to_break": ["O114–H124", "Si71–O106"]}, "outcome": "One saddle was found on the path. At the path's start the molecule had already made a five-fold adduct with the face, and a proton had moved. Driven back in DFT, that crossed a saddle at about +0.24 eV in r²SCAN+rVV10, which isn't clearly above the rest of the path.", "values": [{"quantity": "barrier, from the bound molecule to the highest saddle", "eV": {"r²SCAN+rVV10": 1.11, "HSE06-D3(BJ)": 1.2, "optB88-vdW": 1.17, "rev-vdW-DF2": 1.18, "ωB97M-V": 1.05, "r²SCAN+rVV10 on a finer k-mesh": 1.11}, "agreement": "The slab's 5 methods with dispersion span 0.15 eV, or 14% of r²SCAN+rVV10's value."}, {"quantity": "energy of the highest saddle, from the reactants apart", "eV": {"r²SCAN+rVV10": 0.25, "HSE06-D3(BJ)": 0.41, "optB88-vdW": 0.13, "rev-vdW-DF2": 0.44, "ωB97M-V": 0.17, "r²SCAN+rVV10 on a finer k-mesh": 0.25}, "agreement": "The slab's 5 methods with dispersion agree on the sign, and span 0.31 eV, or 124% of r²SCAN+rVV10's value."}, {"quantity": "reaction energy with all the products on the surface, from the reactants apart", "eV": {"r²SCAN+rVV10": -0.07, "HSE06-D3(BJ)": 0.03, "optB88-vdW": -0.26, "rev-vdW-DF2": 0.11, "ωB97M-V": -0.22, "r²SCAN+rVV10 on a finer k-mesh": -0.07}, "agreement": "The slab's 5 methods with dispersion disagree on the sign, and span 0.37 eV, about a value near zero."}, {"quantity": "reaction energy with the by-product in the gas, from the reactants apart", "eV": {"r²SCAN+rVV10": 0.18, "HSE06-D3(BJ)": 0.2, "optB88-vdW": -0.03, "rev-vdW-DF2": 0.28, "ωB97M-V": 0.01, "r²SCAN+rVV10 on a finer k-mesh": 0.18}, "agreement": "The slab's 5 methods with dispersion lie on both sides of zero, and span 0.31 eV, or 172% of r²SCAN+rVV10's value."}, {"quantity": "desorption energy of the by-product, which includes the surface's relaxation afterwards, with no barrier searched for", "eV": {"r²SCAN+rVV10": 0.25, "HSE06-D3(BJ)": 0.17, "optB88-vdW": 0.23, "rev-vdW-DF2": 0.17, "ωB97M-V": 0.23, "r²SCAN+rVV10 on a finer k-mesh": 0.25}, "agreement": "The slab's 5 methods with dispersion agree on the sign, and span 0.08 eV, or 32% of r²SCAN+rVV10's value."}], "notes": ["Where two minima follow each other on the path, the saddle between them wasn't located. They can differ in conformation or in bonding."], "states": [{"state": "the path's start", "is": "a minimum", "energy_eV": -0.13, "lengths_Å": {"H124–O106": 0.97, "Si71–O110": 1.86, "O114–H124": 2.16, "Si71–O106": 2.03}, "bonded_neighbours_Å": {"Si71": "O78 1.66, O65 1.67, O66 1.70, O110 1.86, O114 1.93, O106 2.03", "O106": "H124 0.97, H107 0.99, Si71 2.03", "O110": "C111 1.26, Si71 1.86", "O114": "C113 1.26, Si71 1.93", "H124": "O106 0.97"}, "bader_charges_e": {"Si71": 3.36, "O106": -1.26, "O110": -1.29, "O114": -1.29, "H124": 0.6, "sum over the atoms from the gas": -0.28}, "gap_eV": {"r²SCAN+rVV10": 3.38, "HSE06-D3(BJ)": 4.33}, "dipole_e_Å": 0.14, "other_bonds_since_the_reactants": "Si71–O114 formed"}, {"state": "the saddle", "is": "a saddle", "energy_eV": 0.25, "lengths_Å": {"H124–O106": 0.96, "Si71–O110": 1.69, "O114–H124": 3.23, "Si71–O106": 2.75}, "angles_deg": {"O114–H124–O106": 84, "Si71–O106–H124": 129, "O106–Si71–O110": 68}, "imaginary_wavenumber_per_cm": 36, "bonded_neighbours_Å": {"Si71": "O78 1.62, O65 1.63, O66 1.64, O110 1.69", "O106": "H124 0.96, H107 0.98", "O110": "C111 1.29, Si71 1.69", "O114": "C113 1.22", "H124": "O106 0.96"}, "bader_charges_e": {"Si71": 3.35, "O106": -1.21, "O110": -1.39, "O114": -1.17, "H124": 0.57}, "gap_eV": {"r²SCAN+rVV10": 3.62, "HSE06-D3(BJ)": 4.57}, "dipole_e_Å": -0.07}, {"state": "intermediate 1", "is": "a minimum", "energy_eV": 0.09, "lengths_Å": {"H124–O106": 0.96, "Si71–O110": 1.63, "O114–H124": 4.02, "Si71–O106": 3.65}}, {"state": "the path's end", "is": "a minimum", "energy_eV": -0.07, "lengths_Å": {"H124–O106": 0.96, "Si71–O110": 1.65, "O114–H124": 3.87, "Si71–O106": 5.27}, "bonded_neighbours_Å": {"Si71": "O78 1.60, O65 1.60, O66 1.63, O110 1.65", "O106": "H124 0.96, H107 0.96", "O110": "C111 1.33, Si71 1.65", "O114": "C113 1.21", "H124": "O106 0.96"}, "bader_charges_e": {"Si71": 3.36, "O106": -1.15, "O110": -1.42, "O114": -1.14, "H124": 0.57}, "gap_eV": {"r²SCAN+rVV10": 3.35, "HSE06-D3(BJ)": 4.73}, "dipole_e_Å": -0.17}, {"state": "the surface after the step", "is": "a minimum", "lengths_Å": {"Si71–O110": 1.65}, "bonded_neighbours_Å": {"Si71": "O78 1.60, O65 1.60, O66 1.63, O110 1.65", "O110": "C111 1.32, Si71 1.65", "O114": "C113 1.21"}, "bader_charges_e": {"Si71": 3.36, "O110": -1.42, "O114": -1.13}, "gap_eV": {"r²SCAN+rVV10": 3.23, "HSE06-D3(BJ)": 4.61}, "band_edges_from_the_vacuum_eV": {"r²SCAN+rVV10": {"highest_filled": -6.99, "lowest_empty": -3.76}, "HSE06-D3(BJ)": {"highest_filled": -7.95, "lowest_empty": -3.34}}, "dipole_e_Å": -0.19}, {"state": "the leaving gas", "is": "a molecule of H₂O", "lengths_Å": {"H124–O106": 0.96}, "bonded_neighbours_Å": {"O106": "H107 0.96, H124 0.96", "H124": "O106 0.96"}, "bader_charges_e": {"O106": -1.14, "H124": 0.57}, "homo_lumo_gap_eV": {"r²SCAN+rVV10": 7.22, "HSE06-D3(BJ)": 7.97}}], "vibrations_at_its_top": {"method": "r²SCAN+rVV10, harmonic, with imaginary wavenumbers written as negative", "moving_atoms": "C5H4F6O4Si", "zero_point_energy_less_the_reactants_eV": 0.03, "wavenumbers_per_cm": [3863, 3614, 3516, 3231, 1726, 1653, 1607, 1501, 1344, 1262, 1205, 1192, 1158, 1141, 1115, 1097, 1042, 981, 832, 823, 777, 749, 741, 728, 721, 691, 676, 659, 604, 570, 564, 529, 522, 506, 454, 444, 431, 357, 345, 335, 330, 307, 278, 257, 250, 248, 230, 190, 169, 154, 142, 93, 89, 69, 45, 37, 30, 27, 21, -26]}, "positions_Å": {"the saddle": "O65 10.72 1.74 13.50; O66 10.58 -0.86 13.76; Si71 10.26 0.56 14.52; O78 8.71 0.94 14.76; O106 10.39 2.61 16.35; H107 10.04 3.30 15.76; O110 10.58 -0.01 16.08; C111 11.37 0.05 17.10; C112 12.63 0.55 17.16; C113 13.26 1.03 15.97; O114 12.79 0.97 14.85; C115 14.63 1.72 16.17; F116 14.46 2.83 16.92; F117 15.18 2.07 15.02; F118 15.48 0.92 16.83; C119 10.69 -0.52 18.34; F120 11.49 -0.50 19.41; F121 9.58 0.18 18.63; F122 10.32 -1.79 18.12; H123 13.15 0.56 18.10; H124 11.17 3.00 16.76", "the surface after the step": "O65 10.71 1.81 13.42; O66 10.59 -0.80 13.88; Si71 10.27 0.69 14.46; O78 8.76 1.02 14.88; O110 11.12 0.83 15.87; C111 12.17 0.20 16.37; C112 13.45 0.60 16.28; C113 13.84 1.83 15.60; O114 13.13 2.50 14.88; C115 15.28 2.35 15.84; F116 15.22 3.56 16.43; F117 15.92 2.51 14.67; F118 16.01 1.55 16.62; C119 11.78 -0.98 17.25; F120 12.82 -1.73 17.59; F121 11.21 -0.52 18.39; F122 10.88 -1.75 16.64; H123 14.21 0.03 16.80"}}, {"sort": "scission of its O–H bond", "equation": "Hhfac → hfac* + H*, by O–H scission, opening one of the face's Si–O bonds", "reacting_bonds": {"where_the_path's_search_began": "with the molecule's H brought to an O atom bonded to two Si, and its O to a Si atom bonded to four O, across the bond between those", "bonds_to_form": ["H124–O65", "O110–Si71"], "bonds_to_break": ["O114–H124", "O65–Si71"]}, "outcome": "One saddle was found on the path.", "values": [{"quantity": "barrier, from the bound molecule to the highest saddle", "eV": {"r²SCAN+rVV10": 1.7, "HSE06-D3(BJ)": 1.92, "optB88-vdW": 1.68, "rev-vdW-DF2": 1.73, "ωB97M-V": 1.74, "r²SCAN+rVV10 on a finer k-mesh": 1.69}, "agreement": "The slab's 5 methods with dispersion span 0.24 eV, or 14% of r²SCAN+rVV10's value."}, {"quantity": "energy of the highest saddle, from the reactants apart", "eV": {"r²SCAN+rVV10": 0.83, "HSE06-D3(BJ)": 1.13, "optB88-vdW": 0.65, "rev-vdW-DF2": 0.99, "ωB97M-V": 0.86, "r²SCAN+rVV10 on a finer k-mesh": 0.83}, "agreement": "The slab's 5 methods with dispersion agree on the sign, and span 0.48 eV, or 58% of r²SCAN+rVV10's value."}, {"quantity": "reaction energy with all the products on the surface, from the reactants apart", "eV": {"r²SCAN+rVV10": 0.15, "HSE06-D3(BJ)": 0.33, "optB88-vdW": -0.02, "rev-vdW-DF2": 0.36, "ωB97M-V": 0.08, "r²SCAN+rVV10 on a finer k-mesh": 0.15}, "agreement": "The slab's 5 methods with dispersion lie on both sides of zero, and span 0.38 eV, or 253% of r²SCAN+rVV10's value."}], "states": [{"state": "the saddle", "is": "a saddle", "energy_eV": 0.83, "lengths_Å": {"H124–O65": 1.08, "O110–Si71": 2.03, "O114–H124": 1.43, "O65–Si71": 1.79}, "angles_deg": {"O114–H124–O65": 172, "Si71–O65–H124": 111, "O65–Si71–O110": 81}, "imaginary_wavenumber_per_cm": 70, "bonded_neighbours_Å": {"O65": "H124 1.08, Si47 1.72, Si71 1.79", "Si71": "O106 1.63, O66 1.64, O78 1.64, O65 1.79, O110 2.03", "O110": "C111 1.26, Si71 2.03", "O114": "C113 1.25", "H124": "O65 1.08"}, "bader_charges_e": {"O65": -1.57, "Si71": 3.35, "O110": -1.3, "O114": -1.2, "H124": 0.68, "sum over the atoms from the gas": -0.18}, "gap_eV": {"r²SCAN+rVV10": 3.32, "HSE06-D3(BJ)": 4.18}, "dipole_e_Å": -0.18}, {"state": "the path's end", "is": "a minimum", "energy_eV": 0.15, "lengths_Å": {"H124–O65": 0.98, "O110–Si71": 1.69, "O114–H124": 1.74, "O65–Si71": 2.77}, "bonded_neighbours_Å": {"O65": "H124 0.98, Si47 1.60", "Si71": "O78 1.60, O106 1.62, O66 1.62, O110 1.69", "O110": "C111 1.31, Si71 1.69", "O114": "C113 1.22", "H124": "O65 0.98"}, "bader_charges_e": {"O65": -1.5, "Si71": 3.36, "O110": -1.4, "O114": -1.16, "H124": 0.66, "sum over the atoms from the gas": -0.22}, "gap_eV": {"r²SCAN+rVV10": 3.4, "HSE06-D3(BJ)": 4.53}, "dipole_e_Å": -0.01}]}], "rates": {"about": "Rates are by transition-state theory, from each named method's energies on r²SCAN+rVV10's structures, with a value for each temperature. The spread is the range of the methods' logarithms. rev-vdW-DF2 and optB88-vdW are close kin, so their agreement shows little. Gases are ideal, with their translation, rigid rotation, symmetry number and spin. Calculated vibrations are r²SCAN+rVV10's harmonic ones, of the whole molecule and of the surface's light atoms that it engages. A small imaginary one counts as real, and any under 50 cm⁻¹ is raised to that. Estimated vibrations come from a rule of ours, which turns a gas's rigid motions into soft vibrations and is fitted to calculated ones, so their prefactors are only typical ones. On 919 calculated states, most of them outside that fit, it misses the free energy's thermal part by 12% on average (about 13-fold in a rate at 280 °C), and by far more with bulky ligands, so it's shifted to match a like calculated state where there is one. Every site is taken to cover 0.2 nm², to match the calculated one, to ignore its neighbours and to trap each molecule that strikes it while it's empty. Desorption follows from that by detailed balance. “At once” marks a constant over kT/h, about 10¹³ s⁻¹, where this theory fails and no spread is given. A reaction's rate is how fast an unreacted site is converted for good, if that were its only reaction. A product can fall back until its by-product leaves, or until a further step uses it up, which is assumed to take a second. Only the time that a site spends unreacted is counted, so a rate can exceed that step's. The rate includes the wait for a molecule, so it can't exceed the collisions, and methods that all reach that limit may still differ on the barrier. Tunnelling, other conformers and a weakly bound molecule's free gliding are left out, so the spread isn't the whole error. These are single steps on an ideal face, and not rates of growth.", "celsius": [150, 250, 350, 450], "gas_pressure_Pa": 10, "log10_collisions_with_a_site_per_second": [4.2, 4.2, 4.2, 4.1], "the_whole_molecule": {"vibrations": "calculated", "entropy_of_adsorption_J_per_mol_K_at_250_C_and_1_bar": -195, "desorption": {"log10_prefactor_per_second_at_250_C": 18.2, "arrhenius_activation_energy_eV_at_250_C": {"r²SCAN+rVV10": 0.74, "rev-vdW-DF2": 0.62, "optB88-vdW": 0.91, "HSE06-D3(BJ)": 0.66, "ωB97M-V": 0.76}, "log10_rate_constant_per_second": {"r²SCAN+rVV10": [9.3, 11.0, 12.2, 13.0], "rev-vdW-DF2": [10.8, 12.2, "at once", "at once"], "optB88-vdW": [7.3, 9.4, 10.8, 11.8], "HSE06-D3(BJ)": [10.3, 11.8, 12.8, "at once"], "ωB97M-V": [9.1, 10.8, 12.0, 12.8], "spread": [3.5, 2.8, null, null]}}, "log10_share_of_sites_taken_if_it_did_not_react": {"r²SCAN+rVV10": [-5.1, -6.8, -8.0, -8.8], "rev-vdW-DF2": [-6.5, -8.0, -9.0, -9.7], "optB88-vdW": [-3.1, -5.2, -6.6, -7.7], "HSE06-D3(BJ)": [-6.0, -7.6, -8.6, -9.4], "ωB97M-V": [-4.8, -6.6, -7.8, -8.7], "spread": [3.4, 2.8, 2.4, 2.0]}}, "reactions": [{"equation": "OH* + Hhfac → hfac* + H₂O", "vibrations": "calculated", "over_its_transition_state_from_the_bound_molecule": {"log10_prefactor_per_second_at_250_C": 12.6, "arrhenius_activation_energy_eV_at_250_C": {"r²SCAN+rVV10": 1.12, "rev-vdW-DF2": 1.19, "optB88-vdW": 1.18, "HSE06-D3(BJ)": 1.21, "ωB97M-V": 1.06}, "log10_rate_constant_per_second": {"r²SCAN+rVV10": [-0.7, 1.8, 3.6, 4.8], "rev-vdW-DF2": [-1.6, 1.1, 3.0, 4.3], "optB88-vdW": [-1.4, 1.3, 3.1, 4.4], "HSE06-D3(BJ)": [-1.8, 1.0, 2.8, 4.2], "ωB97M-V": [0.0, 2.4, 4.0, 5.2], "spread": [1.8, 1.4, 1.2, 1.0]}}, "log10_reverse_rate_constant_per_second": {"r²SCAN+rVV10": [6.8, 7.5, 8.0, 8.4], "rev-vdW-DF2": [6.6, 7.4, 7.9, 8.3], "optB88-vdW": [5.9, 6.8, 7.4, 7.8], "HSE06-D3(BJ)": [6.0, 6.9, 7.5, 7.9], "ωB97M-V": [5.9, 6.8, 7.4, 7.9], "spread": [0.9, 0.7, 0.6, 0.6]}, "desorption_of_its_by_product": {"log10_prefactor_per_second_at_250_C": 14.3, "arrhenius_activation_energy_eV_at_250_C": {"r²SCAN+rVV10": 0.14}, "log10_rate_constant_per_second": {"r²SCAN+rVV10": [12.6, 13.0, "at once", "at once"], "rev-vdW-DF2": ["at once", "at once", "at once", "at once"], "optB88-vdW": [12.9, "at once", "at once", "at once"], "HSE06-D3(BJ)": ["at once", "at once", "at once", "at once"], "ωB97M-V": [12.9, "at once", "at once", "at once"]}}, "log10_chance_that_a_colliding_molecule_reacts_before_it_leaves": {"r²SCAN+rVV10": [-10.1, -9.2, -8.6, -8.2], "rev-vdW-DF2": [-12.3, -11.1, -10.2, -9.5], "optB88-vdW": [-8.7, -8.1, -7.7, -7.4], "HSE06-D3(BJ)": [-12.0, -10.8, -10.0, -9.3], "ωB97M-V": [-9.1, -8.5, -8.0, -7.6], "spread": [3.6, 3.0, 2.5, 2.1]}, "log10_rate_per_site_per_second_if_it_were_the_only_reaction": {"r²SCAN+rVV10": [-5.8, -5.0, -4.5, -4.0], "rev-vdW-DF2": [-8.1, -6.9, -6.0, -5.4], "optB88-vdW": [-4.5, -3.9, -3.5, -3.2], "HSE06-D3(BJ)": [-7.8, -6.6, -5.8, -5.2], "ωB97M-V": [-4.9, -4.3, -3.8, -3.5], "spread": [3.6, 3.0, 2.5, 2.2]}}, {"equation": "Hhfac → hfac* + H*, by O–H scission, opening one of the face's Si–O bonds", "note": "By r²SCAN+rVV10 at 150 °C its product mostly falls back, so its rate rests on the assumed further step, and would be higher if that is quicker.", "vibrations": "calculated and estimated", "over_its_transition_state_from_the_bound_molecule": {"log10_prefactor_per_second_at_250_C": 12.6, "log10_rate_constant_per_second": {"r²SCAN+rVV10": [-7.7, -3.8, -1.2, 0.7], "rev-vdW-DF2": [-8.2, -4.2, -1.5, 0.5], "optB88-vdW": [-7.6, -3.7, -1.1, 0.8], "HSE06-D3(BJ)": [-10.3, -6.0, -3.0, -0.8], "ωB97M-V": [-8.2, -4.3, -1.5, 0.4], "spread": [2.7, 2.3, 1.9, 1.6]}}, "log10_rate_per_site_per_second_if_it_were_the_only_reaction": {"r²SCAN+rVV10": [-17.2, -16.7, -16.4, -16.1], "rev-vdW-DF2": [-19.7, -18.7, -18.1, -17.6], "optB88-vdW": [-15.2, -15.1, -15.0, -14.9], "HSE06-D3(BJ)": [-19.4, -18.5, -17.8, -17.4], "ωB97M-V": [-16.3, -16.0, -15.8, -15.6], "spread": [4.5, 3.6, 3.1, 2.7]}}]}, "run_times": ["placing of the adsorbate's starts, by geometry alone: 4 s on 4 vCPUs (Intel Xeon).", "relaxations with a learned potential, and not DFT, 2 runs (124 atoms): 2 to 77 s each on one shared H100.", "anneals by molecular dynamics, and relaxations with a learned potential, and not DFT, 3 runs (121 to 124 atoms): 37 to 76 s each on one shared H100.", "search for poses with the learned potential PET-MAD-S 1.6.0 and D3 (124 atoms): 2,282 s on 16 vCPUs (AMD EPYC).", "r²SCAN+rVV10 relaxation, with the learned potential PET-MAD choosing the steps, 12 runs (109 to 124 atoms): 41 to 130 s each on 16 vCPUs (AMD EPYC, Intel Xeon).", "r²SCAN+rVV10 single point, with a search for lower electronic states, 16 runs (109 to 124 atoms): 58 to 236 s each on 16 vCPUs (AMD EPYC, Intel Xeon).", "r²SCAN+rVV10 relaxation of a molecule in the DFT code, with the learned potential PET-MAD choosing the steps, 2 runs (3 to 15 atoms): 25 to 28 s each on 8 vCPUs (AMD EPYC).", "r²SCAN+rVV10 single point of a molecule in the DFT code, with a search for lower electronic states, 4 runs (3 to 15 atoms): 20 to 52 s each on 8 vCPUs (AMD EPYC, Intel Xeon).", "search for the step's paths with the learned potential PET-MAD and D3(BJ), 2 runs (124 atoms): 5,172 to 7,039 s each on 16 vCPUs (AMD EPYC).", "first guesses at the step's saddles with the learned potential PET-MAD and D3(BJ), 2 runs (124 atoms): 338 to 415 s each on 16 vCPUs (AMD EPYC, Intel Xeon).", "searches for saddles and their ends with a learned potential, and not DFT, 6 runs (124 atoms): 51 to 386 s each on one shared H100.", "turning groups about their bonds, with no energies, 2 runs: 2 to 3 s each on 4 vCPUs (AMD EPYC).", "checks of the proposed structures with the learned potential PET-MAD and D3(BJ), 2 runs (124 atoms): 211 to 438 s each on 8 vCPUs (AMD EPYC).", "r²SCAN+rVV10 search for saddles and their ends in the DFT code, with the learned potential PET-MAD choosing the steps, 3 runs (124 atoms): 1,605 to 4,449 s each on 16 vCPUs (AMD EPYC, Intel Xeon).", "rev-vdW-DF2 single point of a molecule in the DFT code, with a search for lower electronic states, 2 runs (3 to 15 atoms): 26 to 31 s each on 8 vCPUs (AMD EPYC, Intel Xeon).", "optB88-vdW single point of a molecule in the DFT code, with a search for lower electronic states, 2 runs (3 to 15 atoms): 30 to 75 s each on 8 vCPUs (Intel Xeon).", "HSE06-D3(BJ) single point of a molecule in the DFT code, with a search for lower electronic states (15 atoms): 12 s on one H200.", "ωB97M-V single point of a molecule in the DFT code, with a search for lower electronic states (15 atoms): 20 s on one H100.", "HSE06-D3(BJ) single point of a molecule in the DFT code, with a search for lower electronic states (3 atoms): 33 s on 8 vCPUs (Intel Xeon).", "ωB97M-V single point of a molecule in the DFT code, with a search for lower electronic states (3 atoms): 79 s on 8 vCPUs (Intel Xeon).", "rev-vdW-DF2 single point, with a search for lower electronic states, 2 runs (109 to 124 atoms): 52 to 62 s each on 16 vCPUs (AMD EPYC, Intel Xeon).", "optB88-vdW single point, with a search for lower electronic states, 2 runs (109 to 124 atoms): 55 to 60 s each on 16 vCPUs (AMD EPYC).", "HSE06-D3(BJ) single point, with a search for lower electronic states (109 atoms): 15 s on one H100.", "ωB97M-V single point, with a search for lower electronic states (109 atoms): 29 s on one H200.", "rev-vdW-DF2 single points on 4 structures in the DFT code, with a search for lower electronic states (124 atoms): 276 s on 16 vCPUs (AMD EPYC).", "optB88-vdW single points on 4 structures in the DFT code, with a search for lower electronic states (124 atoms): 290 s on 16 vCPUs (Intel Xeon).", "HSE06-D3(BJ) single points on 4 structures in the DFT code, with a search for lower electronic states (124 atoms): 52 s on one H200.", "ωB97M-V single points on 4 structures in the DFT code, with a search for lower electronic states (124 atoms): 163 s on one H100.", "r²SCAN+rVV10 single points on 4 structures in the DFT code, with a search for lower electronic states (124 atoms): 1,123 s on 16 vCPUs (AMD EPYC).", "rev-vdW-DF2 single points on 3 structures in the DFT code, with a search for lower electronic states (124 atoms): 177 s on 16 vCPUs (AMD EPYC).", "optB88-vdW single points on 3 structures in the DFT code, with a search for lower electronic states (124 atoms): 166 s on 16 vCPUs (AMD EPYC).", "HSE06-D3(BJ) single points on 3 structures in the DFT code, with a search for lower electronic states (124 atoms): 41 s on one H200.", "ωB97M-V single points on 3 structures in the DFT code, with a search for lower electronic states (124 atoms): 146 s on one H100.", "r²SCAN+rVV10 single points on 3 structures in the DFT code, with a search for lower electronic states (124 atoms): 604 s on 16 vCPUs (AMD EPYC).", "r²SCAN+rVV10 force constants by finite differences in the DFT code, 11 runs (109 to 124 atoms): 85 to 840 s each on 16 vCPUs (AMD EPYC).", "r²SCAN+rVV10 force constants by finite differences in the DFT code, 2 runs (3 to 15 atoms): 62 to 418 s each on 8 vCPUs (AMD EPYC).", "HSE06-D3(BJ) single point, with a search for lower electronic states (124 atoms): 292 s on 16 vCPUs (AMD EPYC).", "ωB97M-V single point, with a search for lower electronic states (124 atoms): 1,199 s on 16 vCPUs (AMD EPYC)."]}